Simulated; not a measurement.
{"property": "formation energy and charge levels of a defect in a 2D semiconductor or insulator", "host": "monolayer MoS₂ (2H) under 2% biaxial tension", "formula": "MoS2", "defect": "Mo on a site of S", "symbol": "Mo_S", "series": ["Atoms on a site of S, in monolayer MoS₂ under 2% biaxial tension, with what is put in changing", "Mo_S in monolayer MoS₂, with the biaxial strain changing"], "method": "Plane-wave PAW DFT in our DFT code, on a free-standing monolayer that repeats only in its plane, with no symmetry and no vibrations. r²SCAN+rVV10 made 104 rough relaxations in a cell of 48 sites at one k-point, from different sites, remade bonds, random moves and net spins, and from the lowest neutral shapes among 120 relaxations in the learned potential PET-MAD and in another. r²SCAN+rVV10 relaxed the lowest few at each charge in the main cell of 108 sites at Γ, and HSE06, which has no dispersion here, relaxed the lowest few of those, and each charge's shape at the next. r²SCAN+rVV10 also tried HSE06's lowest. rev-vdW-DF2 relaxed only r²SCAN+rVV10's lowest, or failing that HSE06's. Each of these three functionals has its own lattice, which is strained and held. Forces were brought under 0.025 eV/Å. The charges from −2 to +2 were tried. The screened hybrid is a single point on HSE06's structure. It is r²SCAN with a share of exact exchange that follows the sheet's calculated screening, from 6% at short range to 100% at long range. Spin–orbit coupling is only in the values that name it, which are single points with any moment along the normal. Each listed charge's lowest state in the main cell was tested by our DFT code's search for lower electronic states. A charged cell is corrected to a lone defect by our own form of the dielectric-slab correction (after Komsa and others, Phys. Rev. X 4, 031044), with r²SCAN+rVV10's static polarisabilities and the far atoms' potentials.", "lab_check_and_known_error": "This kind missed its lab check for levels, sites and ionisation energies, and passed it for the type of doping. The levels were measured by tunnelling in Mo and W dichalcogenides on substrates, while these sheets are free, and are themselves uncertain by 0.1 to 0.35 eV. With spin–orbit shifts added, HSE06's one-electron levels missed 21 measured depths by 0.30 eV on average (14% of the gap, against a mark of 10%), mostly by being shallower, and ordered 87% of clearly different pairs rightly. Its charge transition levels missed 12 by 0.29 eV (15%), the screened hybrid's by 0.27 (14%), and both ordered only 55% rightly. HSE06 had the measured type of doping in 24 of 26 cases, and the site, shape or spin in 10 of 14, some of them measured on thicker crystals, and two hosts' ionisation energies missed by 3% on average. Before doubtful measurements were set aside those were 25 of 29, 10 of 15 and, for three hosts, 6%. No formation energy was checked against a measurement. In r²SCAN+rVV10, and mostly in Mo and W dichalcogenides, a cell about twice as large moved formation energies and levels by 0.02 eV on average (under 1% of the mean energy or gap), though a shallow carrier's can move by 0.2. In that functional VASP repeated 49 formation energies to 0.02 eV on average (0.7% of their mean size), and 99 levels to under 0.01 eV (0.3% of the gap). In 59 cases from across this kind, a search with three times the starts found an HSE06 state that was over 0.1 eV lower (4% of a typical gap) at 10 of 195 charges, by up to 0.85 eV, though at none in a Mo or W dichalcogenide.", "definitions": "A defect counts as named while its guests stay near their sites and no other atom leaves its own by most of a bond. Other defects of the same atoms, such as swaps, weren't searched in full. Charge transition levels are thermodynamic, between the lowest shapes and spins found at each charge, and include the weakly screened energy of charging a sheet in vacuum. Of the band gaps, only the screened hybrid's and G₀W₀'s have that energy too, so a level just beyond another method's edge (a negative depth) can be inside a free sheet's gap. The screened hybrid's depths can be a few tenths of an eV too large, as its gap is mostly wider than G₀W₀'s and lacks spin–orbit coupling. A substrate or a dielectric would narrow the gap, and make donors and acceptors shallower. A carrier spreads over the cell if its mean weight on the outer half of the atoms is over 60% of that on all. A charge that is only such a carrier isn't counted, and a method that doesn't hold a charge has no value for its levels. A defect that is positive at mid-gap acts as a donor, and one that is negative as an acceptor, while a neutral one may still be a deep trap. There two charges are given where a level lies within 0.1 eV, and a neutral defect's spread carrier counts as given up. The screening length is 2π times the in-plane polarisability. One-electron levels are Kohn–Sham eigenvalues above that method's valence band, aligned by the far atoms with no charge correction. They're among the ten bands on either side of the last filled one, less those that spread over the cell. Without spin or spin–orbit coupling each holds two electrons. HSE06's solid reservoirs have r²SCAN+rVV10's cells, which are scaled to its own minimum unless they hold layers, chains or molecules. In a limit that is rich in one of the host's elements, the monolayer sets the other's, and no further compound is considered. A method in which the monolayer is unstable against its elements has no such limits. Heights count from the bent sheet, and nearest atoms are in Å from the defect's middle, with z along the normal. Moments are Hirshfeld's. A small v is a vacancy.", "notes": ["In HSE06 the level to the charge +2 lies well inside the valence band, and isn't listed.", "At the charge -2, HSE06 didn't hold a further electron at the defect."], "host_values": {"lattice_constants_Å": {"HSE06": [3.213], "r²SCAN+rVV10": [3.236], "rev-vdW-DF2": [3.233]}, "bonds_in_HSE06_Å": {"Mo–S": [2.4]}, "band_gap_eV": {"HSE06": 1.75, "screened hybrid": 2.24, "r²SCAN+rVV10": 1.29, "rev-vdW-DF2": 1.31, "r²SCAN+rVV10 with spin–orbit coupling": 1.29}, "valence_band_from_the_vacuum_eV": {"HSE06": -6.28, "screened hybrid": -6.51, "r²SCAN+rVV10": -6.02, "rev-vdW-DF2": -6.06, "r²SCAN+rVV10 with spin–orbit coupling": -6.01}, "static_screening_length_in_r²SCAN+rVV10_Å": 43.9, "formation_energy_eV_per_formula_unit": {"HSE06": -2.88, "r²SCAN+rVV10": -2.74, "rev-vdW-DF2": -2.64}}, "formation_energy_when_neutral_eV": {"from bcc Mo and α-S": {"HSE06": 5.1, "r²SCAN+rVV10": 5.39, "rev-vdW-DF2": 5.49}, "Mo-rich": {"HSE06": 3.66, "r²SCAN+rVV10": 4.02, "rev-vdW-DF2": 4.17}, "S-rich": {"HSE06": 7.99, "r²SCAN+rVV10": 8.13, "rev-vdW-DF2": 8.13}}, "charge_with_the_Fermi_level_at_mid_gap": {"HSE06": "0", "screened hybrid": "0", "r²SCAN+rVV10": "0", "rev-vdW-DF2": "0"}, "charges_stable_within_the_gap": {"HSE06": [1, 0, -1], "screened hybrid": [1, 0, -1]}, "charge_transition_levels": [{"transition": "(+1/0)", "from_the_vacuum_eV": {"HSE06": -5.98, "screened hybrid": -5.91, "r²SCAN+rVV10": -5.89, "rev-vdW-DF2": -5.83, "r²SCAN+rVV10 with spin–orbit coupling": -5.89}, "above_the_valence_band_eV": {"HSE06": 0.3, "screened hybrid": 0.59, "r²SCAN+rVV10": 0.12, "rev-vdW-DF2": 0.23, "r²SCAN+rVV10 with spin–orbit coupling": 0.12}, "below_the_conduction_band_eV": {"HSE06": 1.45, "screened hybrid": 1.64, "r²SCAN+rVV10": 1.17, "rev-vdW-DF2": 1.08, "r²SCAN+rVV10 with spin–orbit coupling": 1.17}}, {"transition": "(0/-1)", "from_the_vacuum_eV": {"HSE06": -4.96, "screened hybrid": -4.91, "r²SCAN+rVV10": -4.91, "rev-vdW-DF2": -4.77, "r²SCAN+rVV10 with spin–orbit coupling": -4.9}, "above_the_valence_band_eV": {"HSE06": 1.32, "screened hybrid": 1.59, "r²SCAN+rVV10": 1.11, "rev-vdW-DF2": 1.29, "r²SCAN+rVV10 with spin–orbit coupling": 1.11}, "below_the_conduction_band_eV": {"HSE06": 0.43, "screened hybrid": 0.65, "r²SCAN+rVV10": 0.19, "rev-vdW-DF2": 0.02, "r²SCAN+rVV10 with spin–orbit coupling": 0.18}}], "agreement_of_the_methods": "HSE06, r²SCAN+rVV10 and rev-vdW-DF2 agree on the sign of the formation energy from the elements, and span 0.39 eV, or 7% of the largest. HSE06, screened hybrid, r²SCAN+rVV10 and rev-vdW-DF2 agree on its charge at mid-gap. From the vacuum, the 4 functionals' (+1/0) levels span 0.15 eV, or 9% of HSE06's gap. From the vacuum, the 4 functionals' (0/-1) levels span 0.19 eV, or 11% of HSE06's gap.", "states": [{"charge": 1, "method": "HSE06", "net_spin_μB": 1, "structure": "One Mo lies 0.29 Å outwards and 0.63 Å sideways from a site of S, with 4 Mo at 2.54 (×2), 2.97 and 3.58 Å and 2 S at 2.55 Å.", "largest_moments_μB": ["Mo 1.10", "Mo -0.10", "Mo -0.10", "Mo 0.10", "Mo -0.09"], "Bader_charges_e": ["Mo +0.68"], "one_electron_levels_in_the_gap_eV": {"HSE06": ["1.26: up, empty, 78% on Mo, 22% on S", "1.40: up, empty, 83% on Mo, 17% on S", "1.50: down, empty, 77% on Mo, 23% on S"], "r²SCAN+rVV10 with spin–orbit coupling": ["0.68: empty", "0.79: empty", "0.87: empty"]}, "charge_correction_eV": 0.8, "nearest_atoms": ["Mo 0.00 0.00 1.71", "Mo -2.06 1.18 -0.08", "Mo 1.07 1.22 -0.24", "S 2.52 0.27 1.47", "Mo -0.53 -1.55 -0.24", "S 1.02 -2.32 1.47", "S 0.99 2.99 1.41", "S -2.10 -2.37 1.41", "S -3.66 0.30 1.48", "S -2.09 3.01 1.48", "S -0.55 0.31 -1.74", "Mo 2.67 -1.55 -0.10"], "next_states_found": [{"higher_by_eV": {"HSE06": 0.36}, "net_spin_μB": 3, "structure": "One Mo lies 0.42 Å outwards and 0.56 Å sideways from a site of S, with 3 Mo at 2.62 (×2) and 3.09 Å and 2 S at 2.69 Å."}]}, {"charge": 0, "method": "HSE06", "net_spin_μB": 2, "structure": "One Mo lies 0.34 Å outwards and 0.22 Å sideways from a site of S, with 3 Mo at 2.56 and 2.73 (×2) Å and 2 S at 2.92 Å.", "largest_moments_μB": ["Mo 2.27", "Mo -0.28", "Mo -0.24", "Mo -0.23", "Mo 0.10", "Mo 0.10", "Mo 0.09"], "Bader_charges_e": ["Mo +0.61"], "one_electron_levels_in_the_gap_eV": {"HSE06": ["1.51: up, empty, 83% on Mo, 17% on S"], "r²SCAN+rVV10 with spin–orbit coupling": ["0.16: filled", "0.25: filled", "0.88: empty"]}, "nearest_atoms": ["Mo 0.00 0.00 1.78", "Mo -1.60 1.11 -0.15", "Mo 1.59 1.11 -0.15", "Mo 0.00 -1.62 -0.21", "S 1.57 -2.44 1.43", "S -1.58 -2.43 1.43", "S 1.55 2.90 1.46", "S -1.56 2.90 1.46", "S 3.14 0.20 1.45", "S -3.14 0.20 1.45", "S 0.00 0.23 -1.71"], "next_states_found": [{"higher_by_eV": {"HSE06": 0.33}, "net_spin_μB": 4, "structure": "One Mo lies 0.55 Å outwards and 0.33 Å sideways from a site of S, with 3 Mo at 2.77 (×2) and 3.00 Å and 2 S at 2.89 Å."}]}, {"charge": -1, "method": "HSE06", "net_spin_μB": 3, "structure": "One Mo lies 0.41 Å outwards from a site of S, with 3 Mo at 2.74 Å.", "largest_moments_μB": ["Mo 3.25", "Mo -0.30", "Mo -0.30", "Mo -0.30", "Mo 0.13", "Mo 0.13", "Mo 0.13"], "Bader_charges_e": ["Mo +0.54"], "one_electron_levels_in_the_gap_eV": {"HSE06": ["0.28 (×2): up, filled, 83% on Mo, 17% on S", "0.57: up, filled, 79% on Mo, 21% on S", "0.16 (×2): down, filled, 75% on Mo, 25% on S"], "r²SCAN+rVV10 with spin–orbit coupling": ["0.09: filled", "0.13: filled", "0.48: filled", "0.58: filled", "0.71: filled"]}, "charge_correction_eV": 0.66, "nearest_atoms": ["Mo 0.00 0.00 1.86", "Mo -1.62 0.94 -0.14", "Mo 1.62 0.94 -0.14", "Mo 0.00 -1.87 -0.15", "S -1.56 2.72 1.46", "S 3.13 0.00 1.46", "S 1.56 2.72 1.46", "S -3.13 0.00 1.46", "S -1.57 -2.71 1.46", "S 1.57 -2.71 1.46", "S 0.00 0.00 -1.63"]}], "lowest_neutral_shapes_of_the_search": [{"method": "r²SCAN+rVV10, roughly, in the small cell", "above_the_lowest_eV": 0.0, "net_spin_μB": 2, "structure": "One Mo lies 0.30 Å outwards and 0.27 Å sideways from a site of S, with 3 Mo at 2.53, 2.72 and 2.75 Å and 2 S at 2.88 and 2.93 Å."}, {"method": "r²SCAN+rVV10, roughly, in the small cell", "above_the_lowest_eV": 0.32, "net_spin_μB": 0, "structure": "One Mo lies 0.41 Å inwards and 0.79 Å sideways from a site of S, with 4 Mo at 2.40 (×2), 2.86 and 3.15 Å and 3 S at 2.45, 2.55 and 2.57 Å."}, {"method": "r²SCAN+rVV10, roughly, in the small cell", "above_the_lowest_eV": 0.41, "net_spin_μB": 4, "structure": "One Mo lies 0.50 Å outwards and 0.36 Å sideways from a site of S, with 3 Mo at 2.72, 2.77 and 2.99 Å and 2 S at 2.83 and 2.93 Å."}, {"method": "r²SCAN+rVV10, roughly, in the small cell", "above_the_lowest_eV": 0.45, "net_spin_μB": 0, "structure": "One Mo lies 0.83 Å sideways from a site of S, with 4 Mo at 2.44, 2.46, 3.00 and 3.28 Å and 2 S at 2.47 and 2.49 Å."}], "run_times": ["r²SCAN+rVV10 single point in our DFT code (48 atoms): 21 s on 4 vCPUs (Intel Xeon).", "r²SCAN+rVV10 rough relaxations of the search, up to eight in turn, in our DFT code, 24 runs (48 atoms): 53 to 1,791 s each on 4 vCPUs (AMD EPYC, Intel Xeon).", "relaxations with a learned potential, and not DFT (48 atoms): 9 s on one shared H100.", "relaxations with the learned potential PET-MAD, and not DFT (48 atoms): 102 s on 16 vCPUs (Intel Xeon).", "r²SCAN+rVV10 single point in our DFT code, 6 runs (108 atoms): 36 to 282 s each on 16 vCPUs (AMD EPYC, Intel Xeon).", "r²SCAN+rVV10 relaxation in our DFT code, 13 runs (108 atoms): 65 to 774 s each on 16 vCPUs (AMD EPYC, Intel Xeon, Intel Xeon 6975P-C, Intel Xeon Platinum 8488C).", "HSE06 single point in our DFT code (108 atoms): 9 s on one H200.", "HSE06 relaxation in our DFT code, 13 runs (108 atoms): 128 to 1,190 s each on 16 vCPUs (AMD EPYC, AMD EPYC 9755, Intel Xeon, Intel Xeon Platinum 8488C).", "HSE06 search for a lower electronic state in our DFT code, 4 runs (108 atoms): 31 to 59 s each on one H100.", "r²SCAN+rVV10 search for a lower electronic state in our DFT code, 5 runs (108 atoms): 203 to 628 s each on 16 vCPUs (AMD EPYC, Intel Xeon).", "screened hybrid single point in our DFT code (108 atoms): 485 s on 16 vCPUs (AMD EPYC).", "screened hybrid single point with a search for a lower electronic state in our DFT code, 4 runs (108 atoms): 40 to 99 s each on one H100.", "rev-vdW-DF2 single point in our DFT code (108 atoms): 69 s on 16 vCPUs (Intel Xeon).", "rev-vdW-DF2 relaxation with a search for a lower electronic state in our DFT code, 4 runs (108 atoms): 66 to 175 s each on 16 vCPUs (AMD EPYC, Intel Xeon).", "r²SCAN+rVV10 spin–orbit single point in our DFT code (108 atoms): 188 s on 32 vCPUs (Intel Xeon).", "r²SCAN+rVV10 spin–orbit single point with a search for a lower electronic state in our DFT code, 4 runs (108 atoms): 20 to 47 s each on one H100."]}